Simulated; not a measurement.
{"formula": "PaTc2Al", "space_group": "P4/mmm", "property": "orbital make-up of the electronic states", "method": {"name": "r²SCAN, with Löwdin's projections of the states", "program": "our DFT code", "known_error": "In our tests on 61 crystals, our DFT code and VASP agreed within 0.05 eV on a centre and 1 point on a share nine times in ten, but another choice of orbitals often changes a share by 10 to 60% of itself, and typically moves a centre by 0.1 eV, or by 0.3 for an early metal's d and 0.7 for a metal's p."}, "notes": ["Our DFT code projects the states on free atoms' orbitals, made orthogonal by Löwdin's method, and our own script averages over energy, so counts and shares are approximate.", "A shell's centre is the mean energy of the middle 80% of its filled states, over all its element's atoms, and its marks are the means around their 10% and 90% points. Its count includes its share of the bonds, so a formally empty shell has one too.", "Energies are from the Fermi level, and states are counted down to −12 eV, or −17 for Pa 6d and Al 3p. A shell may have gaps between its marks, so its centre is a mean and needn't be a level. Weight in a distant band can pull a mark far out, and the centre too.", "In reality the 5f states of Pa are much changed by spin–orbit coupling and by correlation, which are left out, so their figures are only a rough guide.", "Densities of states are of both spins, and are converged to about 5%, except beside narrow peaks and in dips. Those at the Fermi level are averaged over about 0.1 eV, so beside a steep edge they take in its tail.", "The rest of the states lies in shells that aren't named, such as most elements' outer s, or in no orbital, as between the atoms. Most metals' empty p shells aren't projected on, so their neighbours' counts and shares take in part of that weight.", "The d shell of Pa is wide enough to take in part of the neighbours' states, so its weight in the filled states and at the Fermi level can be too high.", "The remaining notes are on the crystal's structure and ground state.", "Few compounds of Pa have been made, so a missing competing phase is likelier than usual.", "DFT can miss strong correlation in the 5f bands of protactinium, so the real states at the Fermi level may be quite different."], "values": {"filled_shells": {"Pa 6d": {"electrons_per_atom": 3.3, "centre_eV": -3.05, "lower_mark_eV": -5.2, "upper_mark_eV": -1.1}, "Pa 5f": {"electrons_per_atom": 1.8, "centre_eV": -1.52, "lower_mark_eV": -3.3, "upper_mark_eV": -0.3}, "Tc 4d": {"electrons_per_atom": 6.1, "centre_eV": -2.03, "lower_mark_eV": -4.0, "upper_mark_eV": -0.4}, "Al 3p": {"electrons_per_atom": 1.9, "centre_eV": -2.96, "lower_mark_eV": -4.9, "upper_mark_eV": -1.0}}, "states_at_the_fermi_level_per_eV_per_atom": 0.82, "mean_states_per_eV_per_atom_in_ranges_from_the_fermi_level": {"−1.5 to 0 eV": 1.09, "−0.3 to 0 eV": 1.01, "0 to 0.3 eV": 0.73, "0 to 1.5 eV": 0.62}, "shares_at_the_fermi_level_percent": {"Tc 4d": 63, "Pa 5f": 13, "Pa 6d": 8, "Al 3p": 7, "the rest": 9}, "states_at_the_fermi_level_per_eV_per_atom_of_its_element": {"Pa 6d": 0.26, "Pa 5f": 0.42, "Tc 4d": 1.04, "Al 3p": 0.22}}, "structure": {"cell": {"a": 4.489, "c": 3.363}, "sites": [["Pa", "1a", 0, 0, 0], ["Tc", "2e", 0, 0.5, 0.5], ["Al", "1c", 0.5, 0.5, 0]], "relaxed_in": "r²SCAN", "starting_structure": "a calculated one from the Open Quantum Materials Database"}, "ground_state": {"method": "r²SCAN", "program": "our DFT code", "energy_above_hull_meV_per_atom": 11, "magnetic_order": "none"}, "notes_on_the_results": {"notes": ["Within 1.5 eV of the Fermi level the density of states, per eV and atom and averaged over about 0.1 eV, is highest (1.41) at −0.35 eV. It stays above half of that from −1.38 to +0.18 eV. Within 1.5 eV of the Fermi level it is lowest (0.27) at +0.75 eV."]}, "run_times": {"this_property": ["Our DFT code, r²SCAN single point with density of states (4 atoms, 704 k-points, 4,500-point k-mesh for the density of states): 17 s on 4 vCPUs (Intel Xeon)."]}}